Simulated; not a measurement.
{"material": "amorphous Hf₇₁Al₂₂Sc₇ oxynitride with 25% N", "family": "amorphous high-κ oxides", "design": {"base": "Hf", "second": "Al", "second_percent": 22, "third": "Sc", "third_percent": 7, "fourth": null, "fourth_percent": 0, "nitrogen": 25}, "nominal_atomic_percent": {"Al": 8.31, "Hf": 26.8, "N": 15.56, "O": 46.69, "Sc": 2.64}, "method": "One cell of this glass, which learned potentials quenched from the melt and DFT then relaxed. One cell's values scatter about the glass's. Springs kept the hot anions from pairing. So fast a quench leaves more disorder than a real glass has, and the composition may really crystallise or unmix. VASP then calculated the cells in r²SCAN+rVV10 at one k-point, without spin. A cell counts as relaxed if no force is over 0.15 eV/Å. A learned potential proposes how the ions follow a strain or a field, and directions in which it slides are pinned. That can leave one cell's modulus a fifth too high. The moduli are Voigt's averages, an upper bound. Neighbours are counted within 1.32 times the cation's usual distance to its three nearest anions, and their means are over the cations. The mean bond length averages each kind of bond's median. The formation energy is from the elements' crystals and molecules, whose runs had their own cutoff and k-meshes, with no correction. The electrons' responses are plain r²SCAN's. The spectrum is of independent electrons on a finer mesh, with the empty bands raised by HSE06's shift. Tauc's line is fitted where α is 30,000 to 200,000 per cm, and no gap is given where it ends well below the cells' lowest transitions. The index is at 633 nm, from ε∞ in a finite field, with that spectrum's dispersion.", "check_against_measurements": {"summary": "Against measurements on dense films and bulk glasses of oxides and oxynitrides, this method's mean error, and its root-mean-square error in a change, were: density 1% low and 5% (45 cases); Young's modulus 18% low and 21% (29 cases); index 1% high and 3% (34 cases); dielectric constant κ 3% low and 37% (76 cases); Tauc gap 13% low and 23% (31 cases, and 1 with no value). Over amorphous materials of all sorts, they were 1% high and 2% for 50 bond lengths, and 1% high and 13% for 53 coordination numbers. No formation energy or thermal conductivity was compared.", "properties": {"density": {"bar": "met", "least_change_taken_as_resolved": "12%"}, "Young's modulus": {"bar": "missed, with an error in a change of 21% (23% among films), against a bar of 11% and 64% for predicting no change", "least_change_taken_as_resolved": "26%"}, "refractive index": {"bar": "missed, with an error in a change of 4.1% among films, against a bar of 3.5% and 19% for predicting no change", "least_change_taken_as_resolved": "7%"}, "dielectric constant κ": {"bar": "missed, with an error in a change of 37% (45% among films), against a bar of 15% and 90% for predicting no change", "least_change_taken_as_resolved": "57%"}, "Tauc gap": {"bar": "missed, with an error in a change of 23%, against a bar of 9% and 39% for predicting no change", "least_change_taken_as_resolved": "26%"}, "mean bond length": {"bar": "missed, with an error in a change of 2.7% among films, against a bar of 2% and 22% for predicting no change", "least_change_taken_as_resolved": "4%"}, "mean coordination number": {"bar": "missed, with an error in a change of 13% (15% among films), against a bar of 10% and 69% for predicting no change", "least_change_taken_as_resolved": "17%"}}}, "atoms_in_the_cell": {"Al": 8, "Hf": 28, "N": 16, "O": 47, "Sc": 2}, "density_g_per_cm3": 8.778, "youngs_modulus_gpa": 184.205, "mean_coordination": 6.053, "mean_bond_length_angstrom": 2.099, "formation_energy_ev_per_atom": -3.111, "bulk_modulus_gpa": 133.877, "shear_modulus_gpa": 72.483, "failures": [], "structure_from_the_learned_potential": {"cubic_cell_side_angstrom": 10.594, "positions_angstrom": {"Al": [[4.525, 1.771, 4.252], [4.564, 4.551, 4.127], [9.852, 7.863, 3.638], [1.737, 3.427, 5.911], [7.408, 5.396, 4.504], [3.689, 1.321, 7.44], [8.779, 10.013, 1.134], [8.221, 9.591, 4.66]], "Hf": [[3.458, 8.781, 7.49], [1.645, 3.214, 3.242], [5.284, 2.01, 10.402], [2.755, 9.311, 3.948], [5.894, 0.116, 6.218], [8.24, 7.504, 6.957], [8.796, 2.768, 5.473], [2.649, 0.723, 1.03], [10.247, 0.663, 3.48], [5.872, 9.556, 9.565], [8.343, 1.721, 8.669], [5.871, 3.48, 7.183], [0.875, 7.408, 0.639], [10.2, 4.915, 8.333], [10.343, 2.305, 0.744], [9.316, 5.21, 2.088], [5.686, 10.27, 2.402], [3.505, 5.556, 7.678], [3.689, 8.192, 0.584], [7.249, 2.932, 2.272], [5.332, 7.69, 5.045], [0.494, 0.706, 6.314], [8.644, 7.609, 9.916], [0.556, 7.87, 6.495], [3.866, 4.82, 0.868], [6.659, 7.334, 2.027], [2.03, 6.247, 3.317], [0.495, 9.979, 9.191]], "N": [[4.224, 9.49, 5.455], [9.32, 9.525, 2.894], [1.493, 9.67, 7.289], [3.418, 2.618, 0.577], [7.226, 8.996, 0.762], [4.53, 10.419, 0.398], [1.073, 1.506, 2.189], [8.413, 4.049, 3.639], [9.389, 8.338, 5.4], [0.121, 6.765, 2.437], [0.284, 2.529, 5.042], [3.259, 4.581, 2.828], [4.652, 10.433, 7.924], [1.379, 1.02, 10.054], [9.004, 0.701, 5.151], [2.615, 6.553, 1.18]], "O": [[2.049, 1.889, 7.112], [6.084, 0.684, 4.22], [0.192, 3.443, 9.694], [8.914, 1.648, 2.288], [1.458, 4.837, 4.676], [2.153, 7.045, 7.493], [1.643, 4.371, 7.462], [6.744, 0.727, 9.383], [5.833, 3.805, 0.811], [6.748, 8.801, 3.67], [1.222, 7.895, 4.527], [0.363, 4.055, 1.871], [7.007, 6.607, 5.747], [8.515, 3.713, 0.808], [4.841, 8.41, 2.258], [5.513, 3.131, 3.606], [4.257, 2.547, 8.566], [10.024, 6.15, 6.756], [5.333, 6.379, 0.66], [6.424, 1.298, 1.449], [7.973, 6.276, 0.766], [9.285, 3.293, 7.457], [1.931, 8.698, 9.983], [4.405, 8.115, 9.278], [5.43, 5.102, 8.363], [9.984, 8.939, 0.216], [9.832, 8.314, 8.255], [3.558, 7.279, 4.126], [7.227, 8.272, 8.654], [7.146, 4.109, 5.828], [10.421, 6.249, 10.029], [7.092, 9.17, 6.171], [4.567, 7.186, 6.812], [5.791, 5.86, 3.71], [8.267, 6.659, 3.318], [2.955, 2.587, 4.645], [2.272, 9.238, 1.923], [3.026, 4.88, 9.584], [8.284, 5.887, 8.672], [1.262, 10.494, 4.596], [3.842, 0.496, 3.075], [4.764, 1.896, 6.118], [7.224, 1.692, 6.925], [9.163, 0.782, 10.478], [4.278, 4.553, 5.983], [6.907, 3.2, 9.066], [9.872, 0.588, 7.924]], "Sc": [[6.766, 5.043, 9.933], [2.179, 2.966, 9.308]]}}, "structure_relaxed_by_dft": {"cubic_cell_side_angstrom": 10.591, "positions_angstrom": {"Al": [[4.546, 1.739, 4.232], [4.442, 4.431, 4.177], [10.121, 8.013, 3.718], [1.774, 3.473, 5.93], [7.304, 5.3, 4.473], [3.718, 1.306, 7.406], [8.789, 10.107, 1.175], [8.231, 9.535, 4.628]], "Hf": [[3.488, 8.79, 7.46], [1.586, 3.215, 3.273], [5.3, 2.019, 10.378], [2.786, 9.328, 3.946], [5.961, 0.111, 6.179], [8.223, 7.463, 6.955], [8.764, 2.754, 5.501], [2.644, 0.722, 1.027], [10.225, 0.692, 3.495], [5.867, 9.566, 9.541], [8.36, 1.736, 8.663], [5.843, 3.457, 7.215], [0.859, 7.44, 0.675], [10.193, 4.935, 8.359], [10.364, 2.316, 0.73], [9.269, 5.229, 2.089], [5.699, 10.243, 2.366], [3.511, 5.573, 7.714], [3.678, 8.186, 0.572], [7.233, 2.888, 2.254], [5.352, 7.639, 5.036], [0.541, 0.719, 6.317], [8.643, 7.663, 9.918], [0.546, 7.899, 6.559], [3.875, 4.816, 0.89], [6.658, 7.339, 2.003], [2.031, 6.25, 3.321], [0.451, 10.029, 9.228]], "N": [[4.26, 9.492, 5.445], [9.365, 9.517, 2.914], [1.519, 9.699, 7.305], [3.443, 2.606, 0.542], [7.236, 9.036, 0.785], [4.523, 10.392, 0.393], [1.067, 1.524, 2.187], [8.404, 3.951, 3.642], [9.402, 8.317, 5.409], [0.088, 6.778, 2.482], [0.309, 2.53, 5.038], [3.197, 4.571, 2.809], [4.704, 10.434, 7.907], [1.368, 1.075, 10.055], [8.948, 0.701, 5.134], [2.598, 6.56, 1.196]], "O": [[2.09, 1.91, 7.083], [6.103, 0.673, 4.178], [0.2, 3.475, 9.701], [8.879, 1.472, 2.131], [1.482, 4.872, 4.725], [2.168, 7.069, 7.479], [1.64, 4.38, 7.494], [6.771, 0.728, 9.383], [5.839, 3.805, 0.813], [6.762, 8.784, 3.647], [1.223, 7.937, 4.54], [0.332, 4.056, 1.9], [7.038, 6.548, 5.724], [8.507, 3.708, 0.823], [4.835, 8.399, 2.252], [5.495, 3.109, 3.565], [4.273, 2.535, 8.539], [10.042, 6.172, 6.79], [5.329, 6.373, 0.661], [6.401, 1.284, 1.419], [7.968, 6.298, 0.717], [9.263, 3.329, 7.472], [1.91, 8.746, 10.014], [4.396, 8.104, 9.258], [5.438, 5.104, 8.382], [9.974, 8.978, 0.245], [9.829, 8.353, 8.255], [3.53, 7.323, 4.114], [7.222, 8.28, 8.648], [7.088, 4.05, 5.814], [10.411, 6.286, 10.038], [7.074, 9.095, 6.14], [4.58, 7.165, 6.796], [5.643, 5.791, 3.82], [8.072, 6.486, 3.251], [3.033, 2.678, 4.617], [2.259, 9.226, 1.933], [3.035, 4.884, 9.604], [8.286, 5.912, 8.665], [1.249, 10.493, 4.576], [3.841, 0.487, 3.07], [4.783, 1.863, 6.082], [7.225, 1.699, 6.936], [9.236, 0.763, 10.372], [4.218, 4.496, 6.065], [6.908, 3.203, 9.08], [9.871, 0.606, 7.871]], "Sc": [[6.774, 5.06, 9.933], [2.194, 2.972, 9.295]]}}, "run_times": ["melt and quench on the learned potential PET-MAD-S 1.6 (with VASP's single points, to correct its pressure), 6 runs (98 to 103 atoms): 4,948 to 5,575 s each on 4 vCPUs (Intel Xeon).", "r²SCAN+rVV10 relaxation in VASP, 6 runs (98 to 103 atoms): 362 to 1,461 s each on 16 vCPUs (AMD EPYC, Intel Xeon).", "r²SCAN response to a field in VASP, 4 runs (98 to 103 atoms): 1,671 to 4,203 s each on 16 vCPUs (AMD EPYC).", "r²SCAN+rVV10 force constants in VASP, 4 runs (98 to 103 atoms): 731 to 969 s each on 16 vCPUs (AMD EPYC).", "r²SCAN+rVV10 elastic constants in VASP, 6 runs (98 to 103 atoms): 872 to 1,999 s each on 16 vCPUs (AMD EPYC).", "HSE06 levels in VASP, 4 runs (98 to 103 atoms): 245 to 318 s each on 16 vCPUs (AMD EPYC).", "r²SCAN optical spectrum in VASP, 4 runs (98 to 103 atoms): 782 to 1,816 s each on 16 vCPUs (AMD EPYC)."]}